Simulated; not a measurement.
{"material": "amorphous Si₀.₆Hf₀.₄O₂ on 4H-SiC", "family": "amorphous insulators on GaN and silicon carbide", "design": {"channel": "4H-SiC", "host": "Si", "guest": "Hf", "share": 0.4, "nitrogen": 0}, "what": "one cell of amorphous Si₀.₆Hf₀.₄O₂", "formula": "Hf14O70Si21", "method": "Quenched from the melt with the learned potential PET-MAD, which also gave the vibrations, and relaxed with its cell in r²SCAN (our DFT code). The gap with vibrations is from one snapshot, so its difference from the gap at rest is noisy. A gap is at Γ. It passes over one filled level for every 20 anions, and up to as many empty ones that are spread over fewer than ten atoms. The optical permittivity is from r²SCAN in VASP.", "check_against_measurements": {"summary": "Barriers for holes were compared with 18 photoemission values from three groups, mostly of simple oxides on GaN. A change of insulator within one group's values was 0.63 eV off, against 1.03 eV for predicting no change, but among the metal oxides alone it was hardly better than predicting no change. Barriers for electrons failed the same check (1.6 eV off, no better than no change), and oxynitrides, the interface's own dipole and the other properties are unchecked.", "properties": {"barrier for holes": {"bar": "missed, with an error in a change of 0.63 eV, where 0.5 was allowed and predicting no change gives 1.03", "least_change_taken_as_resolved": "0.65 eV"}}, "failed": {"barrier for electrons": "an error in a change of 1.63 eV, against a bar of 0.50 and 1.60 for predicting no change"}}, "known_limit": "Against 12 measured cases on GaN and SiC, ten of this method's conduction edges were within about 0.8 eV, as often high as low. MgO's was about 3 eV too low, and that of an oxide of Al and Ti 1.5 eV too high. So a change in the barrier for electrons between insulators was no better than predicting none.", "caveats": ["By our own rule, a cell is partly crystallised if its cations' strongest Bragg peak is over half a perfect crystal's. Glassy ones have 0.15 to 0.4 of it, and some lie between.", "The hybrid's gaps of these glasses can miss those of real films by about 2 eV either way. Silica's is 9.9 eV against a measured 8.9 (Afanas'ev and Stesmans, 2000), and MgO's barriers on GaN are 2.3 eV for holes and 0.1 for electrons, against a measured 1.2 and 2.8 (Supardan and colleagues, 2019)."], "quench_ps": 13.8, "partly_crystallised": false, "density_g_cm3": 4.181, "optical_permittivity_zz": 2.547, "gap_ev": {"r2scan": 4.886, "hse06": 6.002, "dielectric_dependent_pbe0": 8.16, "dielectric_dependent_pbe0_with_vibrations": 7.503}, "cations": {"Hf": {"anions_around": 5.214, "median_bond_angstrom": 2.019}, "Si": {"anions_around": 4.0, "median_bond_angstrom": 1.622}}, "largest_force_left_ev_angstrom": 0.033, "structure_from_learned_potential": {"lattice_angstrom": [[11.819, 0.0, 0.0], [0.0, 11.819, 0.0], [0.0, 0.0, 11.819]], "sites_fractional": [["O", 0.1886, 0.1945, 0.0683], ["Hf", 0.5766, 0.8851, 0.4629], ["Si", 0.0656, 0.5148, 0.826], ["O", 0.3255, 0.4731, 0.7073], ["Hf", 0.641, 0.5967, 0.6219], ["O", 0.8568, 0.1583, 0.5878], ["O", 0.6915, 0.7476, 0.5221], ["Hf", 0.7637, 0.4162, 0.3664], ["O", 0.4967, 0.8227, 0.8223], ["O", 0.6446, 0.2109, 0.671], ["Si", 0.3288, 0.5794, 0.6208], ["O", 0.3499, 0.9617, 0.7552], ["O", 0.6187, 0.1029, 0.9578], ["Si", 0.2675, 0.934, 0.8606], ["O", 0.2805, 0.6951, 0.6757], ["O", 0.7118, 0.865, 0.8609], ["O", 0.0093, 0.2481, 0.9464], ["O", 0.5734, 0.4595, 0.6848], ["O", 0.8306, 0.6697, 0.3371], ["Si", 0.6139, 0.7674, 0.8673], ["O", 0.3687, 0.7627, 0.1586], ["O", 0.5739, 0.3612, 0.3191], ["Si", 0.5121, 0.2108, 0.6206], ["O", 0.6361, 0.5449, 0.445], ["O", 0.2482, 0.5447, 0.5106], ["O", 0.5702, 0.0133, 0.7366], ["O", 0.8792, 0.8526, 0.4531], ["Si", 0.3942, 0.092, 0.4376], ["O", 0.7278, 0.4348, 0.8664], ["O", 0.1638, 0.4276, 0.3333], ["O", 0.6824, 0.8392, 0.3338], ["Si", 0.5244, 0.1998, 0.9845], ["Si", 0.209, 0.6047, 0.028], ["Si", 0.8222, 0.461, 0.7722], ["O", 0.1806, 0.8344, 0.8244], ["O", 0.0679, 0.3711, 0.1344], ["O", 0.7928, 0.5405, 0.6668], ["O", 0.6272, 0.6544, 0.7886], ["Si", 0.2663, 0.8308, 0.0864], ["O", 0.2353, 0.9169, 0.1865], ["Si", 0.2668, 0.1659, 0.9589], ["O", 0.325, 0.8859, 0.9765], ["O", 0.8457, 0.3278, 0.7171], ["O", 0.4809, 0.0977, 0.5433], ["O", 0.8669, 0.0752, 0.3218], ["O", 0.7391, 0.3339, 0.5119], ["Si", 0.0614, 0.2474, 0.0748], ["Hf", 0.5666, 0.4459, 0.8473], ["O", 0.4846, 0.8578, 0.6008], ["O", 0.0274, 0.0082, 0.5057], ["Si", 0.4728, 0.3166, 0.3962], ["Hf", 0.9713, 0.2184, 0.7886], ["O", 0.9046, 0.4857, 0.4214], ["O", 0.2109, 0.0535, 0.8976], ["Si", 0.9329, 0.1905, 0.2855], ["Si", 0.1103, 0.4727, 0.2141], ["O", 0.2189, 0.3186, 0.5248], ["Hf", 0.2523, 0.3189, 0.7154], ["O", 0.8546, 0.1033, 0.813], ["O", 0.2119, 0.5395, 0.1495], ["Si", 0.7653, 0.2569, 0.616], ["Si", 0.7731, 0.771, 0.4077], ["O", 0.9306, 0.4998, 0.8432], ["O", 0.2126, 0.8316, 0.413], ["O", 0.5125, 0.3091, 0.5237], ["Si", 0.2433, 0.4258, 0.4423], ["Hf", 0.0602, 0.8325, 0.4783], ["O", 0.5601, 0.2655, 0.0983], ["O", 0.1028, 0.1912, 0.6787], ["Hf", 0.5908, 0.4197, 0.155], ["O", 0.8429, 0.2899, 0.2939], ["O", 0.0884, 0.6323, 0.7609], ["Si", 0.1607, 0.7416, 0.7255], ["Hf", 0.8491, 0.0267, 0.4752], ["O", 0.2571, 0.2699, 0.8725], ["Hf", 0.7012, 0.0303, 0.8367], ["Hf", 0.1184, 0.1533, 0.5089], ["Hf", 0.3344, 0.853, 0.3119], ["O", 0.4121, 0.2015, 0.3555], ["O", 0.1716, 0.7365, 0.0526], ["O", 0.2629, 0.0802, 0.4675], ["O", 0.0868, 0.8083, 0.6342], ["Hf", 0.4872, 0.5839, 0.3911], ["O", 0.5407, 0.5025, 0.0103], ["O", 0.1253, 0.5332, 0.9482], ["Si", 0.4755, 0.9148, 0.7236], ["O", 0.6895, 0.9968, 0.5063], ["O", 0.5901, 0.7334, 0.9978], ["O", 0.9837, 0.1725, 0.1589], ["O", 0.3366, 0.611, 0.9789], ["Hf", 0.4708, 0.6483, 0.071], ["O", 0.0089, 0.5603, 0.2404], ["O", 0.3977, 0.1439, 0.9948], ["O", 0.4953, 0.5595, 0.2186], ["O", 0.3793, 0.4242, 0.3926], ["O", 0.7335, 0.4686, 0.2047], ["O", 0.4527, 0.6043, 0.5642], ["O", 0.0315, 0.6765, 0.4292], ["Si", 0.9478, 0.5974, 0.3588], ["O", 0.524, 0.2924, 0.8826], ["O", 0.4392, 0.9768, 0.3726], ["O", 0.0354, 0.2092, 0.3783], ["O", 0.4013, 0.2342, 0.6943], ["O", 0.0999, 0.4005, 0.7596], ["O", 0.4606, 0.7491, 0.3755]]}, "structure_after_r2scan": {"lattice_angstrom": [[11.56, -0.239, 0.018], [-0.239, 12.115, -0.25], [0.018, -0.25, 11.944]], "sites_fractional": [["O", 0.1821, 0.1965, 0.0623], ["Hf", 0.5746, 0.8759, 0.4684], ["Si", 0.0642, 0.5125, 0.8297], ["O", 0.3084, 0.4765, 0.7009], ["Hf", 0.6403, 0.5999, 0.6273], ["O", 0.8577, 0.1609, 0.577], ["O", 0.6865, 0.7441, 0.5128], ["Hf", 0.7658, 0.4121, 0.3672], ["O", 0.504, 0.8297, 0.8271], ["O", 0.6442, 0.2261, 0.6671], ["Si", 0.325, 0.5785, 0.6189], ["O", 0.3532, 0.9617, 0.7671], ["O", 0.6178, 0.1055, 0.9738], ["Si", 0.2628, 0.9318, 0.8659], ["O", 0.2801, 0.6944, 0.6712], ["O", 0.7216, 0.8849, 0.8826], ["O", 0.0013, 0.2515, 0.9488], ["O", 0.5527, 0.4905, 0.7161], ["O", 0.8286, 0.673, 0.3268], ["Si", 0.6275, 0.7821, 0.8634], ["O", 0.3854, 0.7669, 0.1509], ["O", 0.5759, 0.3594, 0.3173], ["Si", 0.5121, 0.2247, 0.6156], ["O", 0.6352, 0.5402, 0.4463], ["O", 0.2492, 0.5422, 0.5038], ["O", 0.5791, 0.0171, 0.7453], ["O", 0.8784, 0.8535, 0.4491], ["Si", 0.399, 0.0905, 0.4376], ["O", 0.7238, 0.4232, 0.8608], ["O", 0.1586, 0.4266, 0.331], ["O", 0.679, 0.8365, 0.3319], ["Si", 0.5182, 0.1953, 0.9876], ["Si", 0.2155, 0.5975, 0.0322], ["Si", 0.8193, 0.4561, 0.7692], ["O", 0.1793, 0.8278, 0.8245], ["O", 0.0644, 0.3685, 0.1345], ["O", 0.7846, 0.5263, 0.6659], ["O", 0.6632, 0.7009, 0.7601], ["Si", 0.2748, 0.8259, 0.0879], ["O", 0.2365, 0.9009, 0.1944], ["Si", 0.2571, 0.1621, 0.952], ["O", 0.3195, 0.8921, 0.9816], ["O", 0.8523, 0.3289, 0.7125], ["O", 0.4827, 0.1082, 0.5451], ["O", 0.8563, 0.0751, 0.32], ["O", 0.7469, 0.3337, 0.5099], ["Si", 0.0543, 0.2465, 0.0743], ["Hf", 0.5589, 0.4268, 0.8597], ["O", 0.4835, 0.8635, 0.6079], ["O", 0.027, 0.0075, 0.5084], ["Si", 0.4728, 0.3153, 0.3945], ["Hf", 0.977, 0.2294, 0.7883], ["O", 0.9006, 0.5017, 0.4206], ["O", 0.1983, 0.0461, 0.8968], ["Si", 0.9299, 0.1858, 0.2844], ["Si", 0.1082, 0.4708, 0.2139], ["O", 0.2135, 0.3207, 0.5205], ["Hf", 0.2464, 0.3192, 0.712], ["O", 0.854, 0.1167, 0.8058], ["O", 0.2142, 0.5372, 0.1519], ["Si", 0.7708, 0.2585, 0.61], ["Si", 0.7702, 0.77, 0.4005], ["O", 0.9254, 0.5048, 0.844], ["O", 0.2162, 0.8444, 0.4243], ["O", 0.5132, 0.3186, 0.5215], ["Si", 0.2396, 0.4224, 0.4384], ["Hf", 0.0591, 0.8352, 0.4859], ["O", 0.5455, 0.2735, 0.0972], ["O", 0.1056, 0.196, 0.6733], ["Hf", 0.5916, 0.4216, 0.159], ["O", 0.8498, 0.2892, 0.2996], ["O", 0.0934, 0.6225, 0.7629], ["Si", 0.1582, 0.7349, 0.7247], ["Hf", 0.848, 0.0242, 0.4703], ["O", 0.2494, 0.2588, 0.8636], ["Hf", 0.7055, 0.0396, 0.8513], ["Hf", 0.1183, 0.1528, 0.5047], ["Hf", 0.3359, 0.8464, 0.3166], ["O", 0.42, 0.1946, 0.3556], ["O", 0.1817, 0.7261, 0.0527], ["O", 0.2643, 0.0843, 0.4678], ["O", 0.0787, 0.7926, 0.6364], ["Hf", 0.4873, 0.5812, 0.3932], ["O", 0.5495, 0.4983, 0.014], ["O", 0.1276, 0.5283, 0.9498], ["Si", 0.4801, 0.9182, 0.7325], ["O", 0.688, 0.9912, 0.511], ["O", 0.5999, 0.7222, 0.9805], ["O", 0.9757, 0.1705, 0.1558], ["O", 0.3475, 0.5998, 0.9856], ["Hf", 0.4857, 0.6467, 0.0724], ["O", 0.007, 0.5564, 0.2365], ["O", 0.3878, 0.1391, 0.9911], ["O", 0.5042, 0.5625, 0.2207], ["O", 0.3779, 0.4168, 0.3878], ["O", 0.7424, 0.4602, 0.2061], ["O", 0.4541, 0.6022, 0.5654], ["O", 0.0351, 0.688, 0.4149], ["Si", 0.9455, 0.6047, 0.3504], ["O", 0.5221, 0.2724, 0.8796], ["O", 0.4409, 0.9725, 0.3792], ["O", 0.0394, 0.1984, 0.3723], ["O", 0.4007, 0.2518, 0.6893], ["O", 0.0903, 0.3937, 0.7684], ["O", 0.4531, 0.7417, 0.3802]]}, "run_times": ["r²SCAN and HSE06 on the channel's crystal in our DFT code (8 atoms): 8 s on 16 vCPUs (Intel Xeon).", "melt, quench and vibrations of the glass with PET-MAD, 6 runs (105 atoms): 2,410 to 2,754 s each on 4 vCPUs (AMD EPYC).", "r²SCAN relaxation of the glass in our DFT code, 6 runs (105 atoms): 123 to 707 s each on 16 vCPUs (AMD EPYC, Intel Xeon).", "levels of the glass in our DFT code, once with HSE06 and twice with dielectric-dependent PBE0, 6 runs (105 atoms): 325 to 522 s each on 16 vCPUs (AMD EPYC).", "melt and quench of the insulator on the channel with PET-MAD, 10 runs (285 atoms): 1,143 to 1,670 s each on 16 vCPUs (AMD EPYC).", "r²SCAN relaxation of the stack in our DFT code, 10 runs (381 atoms): 181 to 527 s each on 16 vCPUs (AMD EPYC, Intel Xeon)."]}